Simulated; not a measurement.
{"formula": "LiCuFeO4", "space_group": "Imma", "property": "magnetic ground state among collinear orders", "method": {"name": "r²SCAN+U (U = 3 eV on Cu and 2.5 eV on Fe)", "program": "dft", "known_error": "On oxides and halides with a U in our tests, it told rightly whether a magnet has a net moment or is an antiferromagnet in 158 of 184, missed measured ordered moments by 0.3 μB on average, and gave an order to 10 of 11 that really have none. Its competing phases and elements may have used any of our builds. Put on one zero, their energies agreed within 0.13 meV per atom in nine of ten, but about one magnetic run in fifty ended in another state."}, "notes": ["The moments are spins alone, and a site's is that within a sphere whose radius is about 0.4 of its atom's shortest bond.", "A label such as O1 counts that element's sites, in the structure's order.", "In our tests on oxides, the gap in r²SCAN with a U missed measured ones by 0.5 eV on average, and was about as often too wide as too narrow."], "caution": "Some of these results are doubtful; see the notes after them.", "structure": {"cell": {"a": 5.426, "b": 5.519, "c": 9.652}, "sites": [["Li", "4e", 0, 0.25, 0.6449], ["Cu", "4c", 0.25, 0.25, 0.25], ["Fe", "4a", 0, 0, 0], ["O", "8h", 0, 0.0287, 0.2234], ["O", "8i", 0.2255, 0.25, 0.9892]], "relaxed_in": "r²SCAN+U (U = 3 eV on Cu and 2.5 eV on Fe)", "starting_structure": "a calculated one from the Materials Project"}, "values": {"magnetic_order": "antiferromagnetic", "kind_of_order_is_decided_in_this_method": true, "net_moment_μB_per_formula_unit": 0.0, "site_moments_μB": {"Fe": [3.25, -3.25], "O1": [0.1, -0.1]}, "list_of_orders": [{"order": "the ground state's order (spins opposed in all of the Fe–Fe pairs at 2.76 Å, all at 5.44 Å, none at 5.52 Å and half at 5.54 Å)", "energy_meV_per_magnetic_atom": -134}, {"order": "spins opposed in all of the Fe–Fe pairs at 2.76 Å, none at 5.44 Å, none at 5.52 Å and all at 5.54 Å", "energy_meV_per_magnetic_atom": -132}, {"order": "spins opposed in all of the Fe–Fe pairs at 2.76 Å, none at 5.44 Å, none at 5.52 Å and none at 5.54 Å", "energy_meV_per_magnetic_atom": -129}, {"order": "spins opposed in half of the Fe–Fe pairs at 2.76 Å, all at 5.44 Å, all at 5.52 Å and half at 5.54 Å", "energy_meV_per_magnetic_atom": -71}, {"order": "parallel spins", "energy_meV_per_magnetic_atom": 0}]}, "ground_state": {"method": "r²SCAN+U", "program": "dft", "energy_above_hull_meV_per_atom": 68}, "notes_on_the_results": {"notes": ["By their coarse meshes of k-points, the list's energies can be several meV off.", "Spins are opposed in all of the Fe–Fe pairs at 2.76 Å.", "This is the lowest state found from nine collinear starts. The list's distances and energies, per Fe, are from rougher runs with fewer k-points, on the structure relaxed from parallel spins. With the two compared states relaxed and with the full k-points, this state lies 136 meV per Fe below parallel spins. The list leaves out further states, from −69 up.", "The electrons with a U may settle in several states, and this is the lowest that a search found in this cell."]}}